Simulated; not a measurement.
{"formula": "ScSiSe3", "space_group": "R-3", "property": "point defect", "of": {"defect": "Se vacancy"}, "method": {"name": "DD-RSH-CAM supercell at one k-point, with the atoms held where r²SCAN+rVV10 left them after a search in PBEsol, and corrected for its size", "program": "VASP 6.6.1, with our DFT code for the band gap and the permittivities, and pydefect 0.10.1 for the correction", "known_error": "Seven anion vacancies' levels were 0.2 eV from measured ones on average."}, "notes": ["Charges from +2 to −2 were calculated, in a supercell of 50 atoms whose images lie 10.0 Å apart. There, at one mean-value k-point, away from Γ, VASP relaxed eleven defect structures with PBEsol, and then, with r²SCAN+rVV10, the best at each charge that the defect held. A relaxation stops, often at its first step in the second functional, once it is predicted to gain under 4 meV more in the first or 8 meV in the second, and that gain is counted. One that runs out of steps may have up to 50 meV left. The size correction (after Kumagai and Oba) uses a static permittivity of 5.7 to 14.7 by axis.", "The remaining notes are on the crystal's structure and ground state.", "The gap in r²SCAN+rVV10 is typically 20 to 30% too narrow, by our tests."], "values": {"host_band_gap_eV": 2.37, "stable_charges": [2, 0], "further_charges_may_be_stable": true, "transition_levels": [{"charges": "+2/0", "above_valence_band_eV": 1.2, "below_conduction_band_eV": 1.17}]}, "structure": {"cell": {"a": 6.492, "c": 19.977}, "sites": [["Sc", "6c", 0, 0, 0.1664], ["Si", "6c", 0, 0, 0.4437], ["Se", "18f", -0.0004, 0.34, 0.5857]], "relaxed_in": "r²SCAN+rVV10", "starting_structure": "a guess, made by putting other elements into another crystal's structure, and relaxing or resizing it with learned potentials"}, "ground_state": {"method": "r²SCAN+rVV10", "program": "our DFT code", "energy_above_hull_meV_per_atom": 0, "magnetic_order": "none"}, "notes_on_the_results": {"notes": ["VASP then ran DD-RSH-CAM on three of the defect's structures and on the perfect cell, with the atoms held. Those are the states that were stable in r²SCAN or might become so, and the hybrid hasn't tested any other charge. The valence-band top is the perfect cell's highest level, moved by r²SCAN's step from its k-point to the true top, and the gap of 2.4 eV is DD-RSH-CAM's by our DFT code. DD-RSH-CAM's share of exact exchange falls from 100% at short range to 14% at long range, which is the inverse of the crystal's electronic permittivity, and is half way between at 0.4 Å.", "As the Fermi level rises through the gap, the defect's charge goes from +2 to 0. (+2/0) lies 1.20 eV above the valence-band top and 1.17 eV below the conduction-band bottom. It takes more than one electron at once, but there the charge +1 lies 0.03 eV higher, so near that a negative U isn't shown. No negative state was found to be stable in the gap.", "Counting from the valence-band top, the study from r²SCAN+rVV10's energies, in HSE06's gap of 2.0 eV, has (+2/+1) at 0.91 eV; (+1/0) at 0.91 eV. That puts (+2/+1) 1.13 eV and (+1/0) 1.13 eV below HSE06's conduction-band bottom.", "At a charge of 0, its nearest Si (at first 2.29 Å away) moves about 0.45 Å inwards, and its 2 nearest Sc (at first 2.74 Å away) move about 0.15 Å outwards. At a charge of +2, its nearest Si (at first 2.29 Å away) moves about 0.8 Å outwards, and its 2 nearest Sc (at first 2.74 Å away) move about 0.35 Å outwards, and one Se and one Si have formed a bond of 2.56 Å."]}, "run_times": {"this_property": ["Our DFT code, r²SCAN DFPT permittivity and Born charges with their ground state (10 atoms, 81 k-points, further k-points of its own for the field's response): 30 s on 16 vCPUs (AMD EPYC).", "Our DFT code, RPA@r²SCAN dielectric matrix at one q-point with its ground state (10 atoms, 4 k-points, 1,014 empty bands, 150 eV screening cutoff): 18 s on 16 vCPUs (AMD EPYC).", "Our DFT code, DD-RSH-CAM single point (10 atoms, 81 k-points): 68 min on 16 vCPUs (AMD EPYC).", "Our DFT code, DD-RSH-CAM's screened stand-in single point with band energies (10 atoms, 81 k-points, bands at 3 k-points): 58 min on 16 vCPUs (AMD EPYC).", "Our DFT code, r²SCAN single point, 2 runs (10 atoms): 7 s (50 k-points) and 13 s (196 k-points) on 4 vCPUs (AMD EPYC).", "Our DFT code, r²SCAN single point with band energies, 4 runs (10 atoms): from 7 s (98 k-points, bands at 4 k-points) to 16 s (50 k-points, bands at 65 k-points) on 4 vCPUs (AMD EPYC), summing to 48 s.", "Our DFT code, HSE06 single point with band energies (10 atoms, 81 k-points, bands at 3 k-points): 13 min on 16 vCPUs (AMD EPYC).", "Our DFT code, r²SCAN DFPT Γ-point phonons, permittivity and Born charges with their ground state (10 atoms, 81 k-points, further k-points of its own for the field's response): 57 s on 16 vCPUs (AMD EPYC).", "pydefect, finite-size charge corrections, 13 runs: 2 to 3 s each on 4 vCPUs, summing to 31 s.", "Its runs, timed or not, include those on the perfect crystal, and the semilocal search for the defect's structures."]}}